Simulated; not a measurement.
{"formula": "C6HCl6N", "space_group": "Pbcm", "property": "orbital make-up of the electronic states", "method": {"name": "r²SCAN+rVV10, with Löwdin's projections of the states", "program": "our DFT code", "known_error": "In our tests on 61 crystals, our DFT code and VASP agreed within 0.05 eV on a centre and 1 point on a share nine times in ten, but another choice of orbitals often changes a share by 10 to 60% of itself, and typically moves a centre by 0.1 eV, or by 0.3 for an early metal's d and 0.7 for a metal's p."}, "notes": ["Our DFT code projects the states on free atoms' orbitals, made orthogonal by Löwdin's method, and our own script averages over energy, so counts and shares are approximate.", "A shell's centre is the mean energy of the middle 80% of its filled states, over all its element's atoms, and its marks are the means around their 10% and 90% points. Its count includes its share of the bonds, so a formally empty shell has one too.", "Energies are from the valence-band top, and states are counted down to −12 eV. A shell may have gaps between its marks, so its centre is a mean and needn't be a level. Weight in a distant band can pull a mark far out, and the centre too.", "The shares of the highest filled and the lowest empty state are means over any states that are degenerate with them. Those within 0.3 eV can differ, since a flatter band nearby can outweigh that state.", "The rest of the states lies in shells that aren't named, such as most elements' outer s, or in no orbital, as between the atoms.", "The remaining notes are on the crystal's structure and ground state.", "In a crystal of molecules, the gap in r²SCAN+rVV10 was typically 35 to 45% narrower than by G₀W₀ in our tests."], "caution": "Some of these results are doubtful; see the notes after them.", "structure": {"cell": {"a": 8.214, "b": 16.797, "c": 7.023}, "sites": [["C", "4d", 0.0735, 0.1381, 0.25], ["C", "4d", 0.0865, 0.0026, 0.25], ["C", "4d", 0.2427, 0.1452, 0.25], ["C", "4d", 0.2578, 0.0015, 0.25], ["C", "4d", 0.3333, 0.0756, 0.25], ["C", "4d", 0.3578, 0.9257, 0.25], ["H", "4d", 0.4645, 0.0798, 0.25], ["N", "4d", 0, 0.0685, 0.25], ["Cl", "4d", 0.0287, 0.4164, 0.25], ["Cl", "4d", 0.0477, 0.7214, 0.25], ["Cl", "4d", 0.3384, 0.2358, 0.25], ["Cl", "4d", 0.4283, 0.4447, 0.25], ["Cl", "8e", 0.3139, 0.6326, 0.5428]], "relaxed_in": "r²SCAN+rVV10", "starting_structure": "a measured one from the Crystallography Open Database"}, "values": {"filled_shells": {"C 2p": {"electrons_per_atom": 2.4, "centre_eV": -5.68, "lower_mark_eV": -10.1, "upper_mark_eV": -1.3}, "H 1s": {"electrons_per_atom": 0.7, "centre_eV": -6.4, "lower_mark_eV": -11.0, "upper_mark_eV": -4.4}, "N 2p": {"electrons_per_atom": 3.6, "centre_eV": -3.94, "lower_mark_eV": -10.4, "upper_mark_eV": -1.1}, "Cl 3p": {"electrons_per_atom": 5.0, "centre_eV": -2.96, "lower_mark_eV": -6.5, "upper_mark_eV": -1.3}}, "shares_within_0.3_eV_of_the_valence_band_top_percent": {"Cl 3p": 52, "C 2p": 47, "the rest": 1}, "shares_within_0.3_eV_of_the_conduction_band_bottom_percent": {"C 2p": 70, "Cl 3p": 14, "N 2p": 9, "the rest": 7}, "shares_of_the_highest_filled_state_percent": {"Cl 3p": 54, "C 2p": 45, "the rest": 1}, "shares_of_the_lowest_empty_state_percent": {"C 2p": 70, "Cl 3p": 14, "N 2p": 9, "the rest": 7}}, "ground_state": {"method": "r²SCAN+rVV10", "program": "our DFT code", "energy_above_hull_meV_per_atom": 133, "magnetic_order": "none"}, "notes_on_the_results": {"notes": ["What a shell has below the lowest energy that is counted, as in the 2s bands of N, O and F, is left out, so its count can be short. That limit may run through a band here, so the marks and centres of C 2p, H 1s and N 2p may depend on it.", "The remaining notes are on the crystal's structure and ground state.", "Its volume ends 6% smaller than in the measured structure from which it began. The calculation leaves out thermal and zero-point expansion."]}, "run_times": {"this_property": ["Our DFT code, r²SCAN+rVV10 single point with density of states (56 atoms, 36 k-points, 224-point k-mesh for the density of states): 4.2 min on 16 vCPUs (Intel Xeon)."]}}